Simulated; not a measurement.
{"film": "amorphous In–Ga–Zn oxide (In:Ga:Zn = 3:1:1)", "defect": "one added H", "series": "Added H atoms in amorphous In–Ga–Zn oxide (In:Ga:Zn = 3:1:1), from site to site", "method": "Plane-wave PAW DFT in our DFT code, at the one k-point (¼, ¼, ¼) and at the film's own fixed lattice. r²SCAN found the structures, with the middle of a smooth cutoff at 330 eV in the searches and then at 540 eV. HSE06, DD-PBE0 and HISS are single points at those structures, at 510 eV. DD-PBE0 has 1/ε∞ = 0.26 of exact exchange, by the film's calculated ε∞, and HISS is a double range-separated hybrid. An even number of electrons was relaxed without spin, and then tested for a lower magnetic state in r²SCAN, but in the hybrids only at saddles with a narrow gap. \"HSE06, relaxed\" is no single point, but has each structure converged again in HSE06. At each charge DFT relaxed starting structures about the site, and for a full shell that stayed there a learned potential proposed more. The lowest form at the site was taken, which needn't be the lowest in the cell. Where hops were searched, it then settled, step by step, into any lower minimum that it reaches with its electrons kept, either over less than 0.2 eV or, if that minimum is no hop away, by a way no higher than its lowest hop. Values are for the settled form unless they say otherwise. H was searched throughout one sphere, of radius 3.5 Å about an O, so its forms lie at different places. At +1 it's a hydroxyl. At −1 it was searched as H⁻ on metal, and separately as a hydroxyl beside two electrons that metals trap within 4.2 Å of the H, and a level takes the lower of those in each method unless it says otherwise. That second search mostly began by drawing two metals together as the O between them made way. It had no learned potential, hops or settling, so how fast its form arises is unknown, and charge 0 wasn't started from it. A hop moves an O or H by over 1.5 Å to another site, or changes what an H is bonded to. It keeps any trapped electrons at every minimum and saddle on its way, and in r²SCAN has a barrier back of at least 0.15 eV. Its barrier is r²SCAN's highest saddle over the start, with no zero-point energy or correction for images. Where it has several, those within 0.1 eV of that one were tested too, and some lower ones, as where its prefactor is large. Its rate adds the waiting time over any of them that lengthens the wait by a quarter or more in some method. An untested one may still be the slowest. A rate is along that one way, and counts no time in any minimum but the start. A hop's end may fall further. A single hop may be undone, so these aren't the activation energies of diffusion. Climbing-image nudged elastic bands (NEBs) ran towards the likeliest neighbouring minima. A saddle was sought at each hump, and any that converged was relaxed down both sides, until saddles, or NEBs with no hump, joined the two ends, or a few rounds had run. The lowest hops found are given, with each sort of end in turn. Rates are from harmonic transition-state theory with quantum modes and no thermal expansion, times Skodje and Truhlar's tunnelling factor for a parabolic barrier. A prefactor is one saddle's rate divided by exp(−barrier/kT), so it includes the zero-point energy, which the barrier leaves out. Every method's rate has r²SCAN's prefactor, in which any other mode within 15 cm⁻¹ of zero counts as 15. The modes are the whole cell's, at the lower cutoff. Structures and charges are r²SCAN's. In, Ga and Zn count as bonded to O within 2.65, 2.35 and 2.5 Å, and to H within 2.45, 2.2 and 2.25. A bond to O is broken or made if it passes that by 0.15 Å on both sides. Coordinates are in Å from the O, the vacant site, the H or the middle of two H.", "film's_making": "The film is modelled by 8 cubic, periodic and stoichiometric cells of 168 atoms, with no surface and no hydrogen of their own. A learned potential cooled each from a melt, at 10 K/ps from 1,900 to 700 K, at no pressure. r²SCAN relaxed the cells to zero pressure, though a cube keeps a shear stress of about 1 GPa, and aged them: it put a vacancy (neutral, and +2) or a proton at each O, or a hydride beside each metal atom, relaxed, undid that and relaxed again, and kept any form that was over 0.04 eV lower with no O–O or metal–metal bond. A wider search can still find lower ones. A sputtered or ALD film isn't made so, and its structure may differ.", "known_errors": "At 34 sites r²SCAN's search was repeated with twice the effort and another seed. Of their 50 lowest barriers, 37 stayed within 0.05 eV. The rest moved by a median of 24%, and three several-fold, mostly as the defect began in another form. At the full cutoff and with opposite finite differences, 12 hops' r²SCAN prefactors moved by 0.08 of a decade (root mean square; 20%), but the harmonic approximation itself wasn't tested. Converged again in cells eight times as large, in r²SCAN at the lower cutoff, 61 barriers moved by 0.10 eV (root mean square; 12% of their mean), and most where the defect rearranges the film widely. Nine more had saddles whose filled level lay over r²SCAN's conduction edge or within 0.3 eV of it, and at least four of those ionised. Even with their electrons kept at the defect, the nine fell by 25% on average (17% in HSE06 at those structures), and two by over 75%. At the same structures, 31 r²SCAN barriers differed in VASP by 0.05 eV (root mean square; 6%). Against the RPA at the same structures, 36 barriers of defects with H were on average 12% lower in r²SCAN, and 7 to 8% in HSE06 and DD-PBE0, while HISS's scattered by 12%. For 24 of bare vacancies, the root mean square difference was 5% in HSE06 and DD-PBE0, 10% in r²SCAN and 14% in HISS. ", "lab_check": "We found no measurement of single hops in a film, or of H⁻'s, so only H⁺'s long-range diffusion was tested. For H⁺ in crystalline In₂O₃, HSE06's diffusivity at 450 °C was 6 times the measured one, within our bar of 30 times, but its activation energy was 44% (0.21 eV) too high, which misses our bar of 25%. In amorphous InGaZnO₄, HSE06's diffusivity (a geometric mean of eight cells) was off from four measured ones by a factor of 12 (from the logarithms' root mean square), within the bar of 30, being about 12 times too low at 100 °C and 19 times too high at 400. Its activation energy was 54% (0.44 eV) over the slope through those four, which misses the bar of 25%, and the other methods' were 46 to 68% over. The search was widened after the first comparison, in which HSE06 had a factor of 14 and 61%. The four are from one study, by way of a later paper's figure, of films rich in H whose ratio we took to be 1:1:1, and don't lie on one line: deuterium's slope up to 200 °C is 0.89 eV, and H's from 300 °C is 1.29. In crystalline ZnO, where we set no bar as measured slopes disagree, HSE06's diffusivity at 300 °C was about 85 times two measured ones, which traps may lower. Models of films' anneals and transistors' drift that were built on like calculations have missed their tests against measurements.", "cell": {"atoms": "In42 Ga14 Zn14 O98", "side_Å": 13.07, "film's_density_g/cm³": 6.27}, "site": "cell 5, site 107, an O that was chosen at random, apart from its cell's others", "charges": [{"charge": "+1", "start": {"hydrogen_is": "a hydroxyl", "hydrogen": [{"nearest_O_Å": 1.08, "next_O_Å": 1.28, "between_those_O_Å": 2.36, "nearest_O's_metals": "Zn at 1.92 Å (4 O), In at 2.09 Å (5 O), In at 2.28 Å (6 O)", "Bader_charge_e": 0.64}]}, "search": "36 relaxations at neighbouring places, 38 NEBs and 40 saddles", "hops": [{"hop": "the proton moves to another O", "saddles_on_the_way": 1, "H_moves_Å": [1.87], "film's_change": {"furthest_move": "O by 2.58 Å", "move_over_0.5_Å": "4 O and 1 In", "bonds_broken": "4 In–O and 1 Ga–O", "bonds_made": "4 In–O and 1 Ga–O"}, "saddle": {"its_unstable_mode_moves_most": "H", "hydrogen": [{"nearest_O_Å": 1.157, "next_O_Å": 1.25, "between_those_O_Å": 2.4, "nearest_O's_metals": "Zn at 1.93 Å (4 O), In at 2.09 Å (5 O), In at 2.36 Å (6 O)", "Bader_charge_e": 0.62}], "atoms_within_3.5_Å_of_the_moving_H_xyz": "H 0.00 0.00 0.00; O 0.16 1.12 0.23; O -0.28 -1.14 -0.43; Zn 1.22 1.39 -1.35; In -2.44 -0.44 -0.59; In 1.45 1.47 1.83; In -0.35 -2.66 1.10; In 0.17 -1.20 -2.80; O -1.64 -0.13 -2.61; O 2.87 -0.12 1.45; In -1.22 2.99 -0.19; O -2.79 1.63 -0.54; O 1.73 0.28 -2.77; O -0.05 0.79 3.24; O -0.21 2.71 -2.03", "imaginary_wavenumber_cm⁻¹": 375}, "end": {"hydrogen_is": "a hydroxyl", "hydrogen": [{"nearest_O_Å": 1.012, "next_O_Å": 1.68, "between_those_O_Å": 2.66, "nearest_O's_metals": "Ga at 1.96 Å (5 O), In at 2.23 Å (5 O), In at 2.41 Å (5 O)", "Bader_charge_e": 0.61}]}, "end_over_the_start_eV": {"r²SCAN": 1.06, "HSE06": 1.26, "DD-PBE0": 1.28, "HISS": 1.53, "HSE06, relaxed": 1.31}, "barrier_eV": {"r²SCAN": 1.78, "HSE06": 1.89, "DD-PBE0": 1.91, "HISS": 2.1}, "barrier's_range_across_methods": {"eV": 0.32, "percent_of_their_mean": 17}, "zero-point_change_eV": -0.1, "rates": {"100 °C": {"prefactor_THz": 660.0, "log10_of_the_rate_per_second": {"r²SCAN": -9.3, "HSE06": -10.8, "DD-PBE0": -11.0, "HISS": -13.6}, "range_in_decades": 4.3, "H's_rate_over_D's": 1.8}, "250 °C": {"prefactor_THz": 390.0, "log10_of_the_rate_per_second": {"r²SCAN": -2.6, "HSE06": -3.7, "DD-PBE0": -3.8, "HISS": -5.7}, "range_in_decades": 3.1, "H's_rate_over_D's": 1.5}, "400 °C": {"prefactor_THz": 300.0, "log10_of_the_rate_per_second": {"r²SCAN": 1.1, "HSE06": 0.3, "DD-PBE0": 0.2, "HISS": -1.3}, "range_in_decades": 2.4, "H's_rate_over_D's": 1.4}}, "notes": ["At the saddle, a run in relaxed HSE06 failed."]}], "notes": ["The search ended while the defect was still finding lower forms, so few of this one's hops were tried."]}, {"charge": "−1", "start": {"hydrogen_is": "H on metal", "hydrogen": [{"nearest_O_Å": 2.584, "its_metals": "Zn at 1.63 Å (3 O), In at 2.26 Å (5 O)", "Bader_charge_e": -0.47}]}, "search": "22 relaxations at neighbouring places, 11 NEBs and 20 saddles", "ionising": "It can give electrons to the conduction band, as it becomes a hydroxyl. In r²SCAN the lowest such way found has its top 1.17 eV over the start. That is only an upper bound, and has no rate, since the band lies well over its true edge at this k-point.", "hops": [{"hop": "H moves among the metals", "saddles_on_the_way": 1, "H_moves_Å": [2.27], "film's_change": {"furthest_move": "O by 2.02 Å", "move_over_0.5_Å": "2 O and 2 Zn", "bonds_broken": "1 In–O, 1 Ga–O and 1 Zn–O", "bonds_made": "3 Zn–O"}, "saddle": {"its_unstable_mode_moves_most": "O", "hydrogen": [{"nearest_O_Å": 2.422, "its_metals": "Zn at 1.72 Å (4 O), In at 2.06 Å (5 O)", "Bader_charge_e": -0.43}], "moving_O's_metals": "In at 2.01 Å (5 O), In at 2.11 Å (5 O), Zn at 2.45 Å (4 O)", "atoms_within_3.5_Å_of_the_moving_O_xyz": "O 0.00 0.00 0.00; In -0.75 1.38 1.25; In -1.33 -1.56 -0.50; H -0.36 -2.04 1.26; Zn 1.30 -1.61 1.31; O -1.70 -0.53 -2.38; Zn 2.04 2.42 0.09; Zn 2.87 -0.49 -1.39; O 2.68 -1.99 -0.09; O 0.53 3.14 1.03; O 2.84 1.35 -1.27; O -0.06 -3.31 -0.84; O 0.06 1.27 3.17", "imaginary_wavenumber_cm⁻¹": 98}, "end": {"hydrogen_is": "H on metal", "hydrogen": [{"nearest_O_Å": 2.365, "its_metals": "In at 1.87 Å (5 O), In at 1.99 Å (6 O)", "Bader_charge_e": -0.45}]}, "end_over_the_start_eV": {"r²SCAN": 0.7, "HSE06": 0.6, "DD-PBE0": 0.6, "HISS": 0.58, "HSE06, relaxed": 0.6}, "barrier_eV": {"r²SCAN": 0.93, "HSE06": 0.91, "DD-PBE0": 0.92, "HISS": 1.02, "HSE06, relaxed": 0.91}, "barrier's_range_across_methods": {"eV": 0.11, "percent_of_their_mean": 11}, "zero-point_change_eV": 0.0, "rates": {"100 °C": {"prefactor_THz": 11.0, "log10_of_the_rate_per_second": {"r²SCAN": 0.5, "HSE06": 0.7, "DD-PBE0": 0.6, "HISS": -0.7, "HSE06, relaxed": 0.8}, "range_in_decades": 1.5, "H's_rate_over_D's": 1.0}, "250 °C": {"prefactor_THz": 11.0, "log10_of_the_rate_per_second": {"r²SCAN": 4.1, "HSE06": 4.3, "DD-PBE0": 4.2, "HISS": 3.3, "HSE06, relaxed": 4.3}, "range_in_decades": 1.0, "H's_rate_over_D's": 1.0}, "400 °C": {"prefactor_THz": 11.0, "log10_of_the_rate_per_second": {"r²SCAN": 6.1, "HSE06": 6.2, "DD-PBE0": 6.2, "HISS": 5.4, "HSE06, relaxed": 6.3}, "range_in_decades": 0.8, "H's_rate_over_D's": 1.0}}}]}], "note_on_the_runs": "A run of rough relaxations has up to four, with the time of all and the steps of the longest.", "run_times": ["rough r²SCAN relaxations of a search, in our DFT code, 10 runs (169 atoms): 117 to 545 s each on 8 vCPUs (AMD EPYC, Intel Xeon).", "rough r²SCAN bands, with their saddles and descents, in our DFT code, 49 runs (169 atoms): 108 to 2,560 s each on 8 vCPUs (AMD EPYC, Intel Xeon).", "rough r²SCAN relaxations of a search, in our DFT code, 5 runs (169 atoms): 411 to 886 s each on 4 vCPUs (AMD EPYC, Intel Xeon).", "r²SCAN saddle search and single point, in our DFT code, 3 runs (169 atoms): 358 to 555 s each on 8 vCPUs (AMD EPYC).", "single points in HSE06, DD-PBE0, HISS, with the search for lower states, in our DFT code, 2 runs (169 atoms): 42 to 43 s each on one H100.", "r²SCAN relaxation and single point, in our DFT code, 2 runs (169 atoms): 197 to 259 s each on 8 vCPUs (AMD EPYC).", "HSE06 relaxation and single point, in our DFT code (169 atoms): 29 s on one H100.", "the whole cell's rough r²SCAN force constants, by finite differences, in our DFT code, 2 runs (169 atoms): 208 to 225 s each on one H100.", "single points in HSE06, DD-PBE0, HISS, with the search for lower states, in our DFT code, 2 runs (169 atoms): 43 to 46 s each on one H200.", "HSE06 saddle search and single point, in our DFT code (169 atoms): 34 s on one H200.", "HSE06 relaxation and single point, in our DFT code (169 atoms): 19 s on one H200.", "the whole cell's rough r²SCAN force constants, by finite differences, in our DFT code, 3 runs (169 atoms): 197 to 217 s each on one H200.", "single points in r²SCAN, HSE06, DD-PBE0, HISS, with the search for lower states, in our DFT code, 2 runs (169 atoms): 46 to 50 s each on one H100."]}